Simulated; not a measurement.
{"formula": "Zr3Mn", "space_group": "Immm", "property": "electric field gradients and quadrupole couplings", "method": {"name": "r²SCAN", "program": "dft", "known_error": "In our tests on 74 crystals, none a known magnet or with a U, 83 quadrupole couplings lay typically 10% from the measured ones, but small ones can be far off, and in four salts with nearly degenerate d orbitals Fe's Mössbauer splittings were mostly 1.6 to 3 times too large."}, "notes": ["The gradients are for atoms at rest. Vzz is the tensor's principal value of largest size. A coupling is the size of eQVzz/h, for the isotope's tabulated quadrupole moment Q (Stone, IAEA, INDC(NDS)-0833, 2021). A site's number counts its element's sites in the structure's order.", "The gradients are those of the magnetic state, whose order, uneven filling of the orbitals or slight distortion can give a site a gradient or an asymmetry that the structure's symmetry forbids. Where it makes a site's atoms differ, the largest is given. An NQR line leaves out the hyperfine field of that order, which would split it.", "The remaining notes are on the crystal's structure and ground state.", "r²SCAN can give a metal moments that are too large, or that the real one lacks, and can choose the wrong order."], "caution": "Some of these results are doubtful; see the notes after them.", "structure": {"cell": {"a": 4.271, "b": 4.402, "c": 9.102}, "sites": [["Zr", "2a", 0, 0, 0], ["Zr", "4j", 0.5, 0, 0.2552], ["Mn", "2c", 0.5, 0.5, 0]], "relaxed_in": "r²SCAN", "starting_structure": "a calculated one from the Alexandria database"}, "values": {"sites": {"Zr1": {"Vzz_1e21_V_per_m2": 0.83, "asymmetry": 0.81, "isotope": "91Zr", "quadrupole_coupling_size_MHz": 3.53, "highest_NQR_line_MHz": 0.965}, "Zr2": {"Vzz_1e21_V_per_m2": -2.07, "asymmetry": 0.47, "isotope": "91Zr", "quadrupole_coupling_size_MHz": 8.8, "highest_NQR_line_MHz": 2.54}, "Mn": {"Vzz_1e21_V_per_m2": 0.75, "asymmetry": 0.6, "Vzz_axis": "along c", "isotope": "55Mn", "quadrupole_coupling_size_MHz": 6.02, "highest_NQR_line_MHz": 1.7}}}, "ground_state": {"method": "r²SCAN", "program": "dft", "energy_above_hull_meV_per_atom": 107, "magnetic_order": "antiferromagnetic"}, "notes_on_the_results": {"notes": ["By Löwdin's projections, Mn's d orbitals hold 5.40 electrons, and dxy + dx²−y² − (dxz + dyz)/2 − dz² is −0.05, with z along the axis of Vzz. These counts move charge from anions to cations, so they compare only between sites with like neighbours, and to about 0.03 electron. A positive imbalance makes Vzz more positive, but uneven p orbitals, which aren't counted, often outweigh it.", "At Zr1 and Zr2, a coarser mesh of k-points may change the gradient by up to a quarter, or by 0.04 × 10²¹ V/m² where it is small.", "Where the asymmetry is near 1, Vzz's sign and axis say little.", "The remaining notes are on the crystal's structure and ground state.", "The crystal's relaxation moved far from the starting structure.", "The crystal's relaxation began in space group Imm2 with 4 atoms in the primitive cell, and ended within 0.03 Å of the higher symmetry of space group Immm.", "Another structure of this formula, one built by analogy with a form of Zr₃Fe, in space group Cmcm, lies 29 meV per atom below the crystal.", "Against the structure on which the magnetic orders were first compared, the lowest one's relaxation strains the crystal by up to 15.5% and shifts atoms by up to 0.09 Å."]}, "run_times": {"this_property": ["r²SCAN single point with electric field gradients, 2 runs (8 atoms, spin-polarised): 24 s (1,100 k-points) and 46 s (2,310 k-points) on 16 vCPUs (Intel Xeon).", "r²SCAN single point (8 atoms, 512 k-points, spin-polarised): 25 s on 16 vCPUs (Intel Xeon).", "Together these used 25 vCPU-minutes."]}}